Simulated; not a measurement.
{"formula": "Bi2ZnB2O7", "space_group": "Pba2", "property": "second-order optical susceptibility", "method": {"name": "r²SCAN perturbation theory to third order, for the electrons at low frequency with the ions held", "program": "The DFT code, with our own scripts for the figures over directions", "known_error": "In our tests on 17 crystals with gaps over 1.5 eV in r²SCAN, a main entry was typically 15% from the one measured with infrared light and at worst 3 times it, in NaNO₂, and small entries were far rougher."}, "notes": ["The response has local fields but no excitons, and keeps r²SCAN's own gap, which is about 3.3 eV on its k-mesh, though a mesh can miss the band edges.", "d is half of χ⁽²⁾, in Voigt's notation with x, y and z along a, b and c. Symmetry, and Kleinman's at low frequency, gives the entries that aren't listed, and all change sign in the inverted crystal.", "A powder's d is Kurtz and Perry's root mean square over orientations, which ignores phase matching. The largest d is a size, without its sign.", "r²SCAN can make the gap of an oxide of Zn far too narrow and the electrons' response too large, as in our tests it made ZnO's d₃₃ three times what Zu et al. (arXiv:2304.14532) measured.", "Where a cation has a lone pair, as Pb, Bi and Sn can, r²SCAN can greatly overstate the polar distortion, as it did in PbTiO₃ and Sn₂P₂S₆.", "The tests that give the known error had no compound of Bi.", "The values leave out spin–orbit coupling.", "The remaining notes are on the crystal's structure and ground state.", "With spin–orbit coupling a gap in r²SCAN is usually too narrow, so it needn't be nearer the real one than the gap without."], "caution": "The crystal's structure or ground state is in some doubt; see the notes after the results.", "values": {"powder_d_pm_per_V": 0.99, "largest_d_with_pump_and_harmonic_polarised_alike_pm_per_V": 1.72, "light_polarised_for_that_d": "at θ = 55° from z and φ = 90° from x", "d_pm_per_V": {"d32": -1.52, "d33": 0.16, "d31": -0.16}, "refractive_indices_for_light_polarised": {"along a": 2.1, "along b": 2.031, "along c": 2.068}, "miller_ratio_pm_per_V": 0.028}, "structure": {"cell": {"a": 10.832, "b": 11.007, "c": 4.903}, "sites": [["Bi", "4c", 0.0155, 0.1873, 0], ["Bi", "4c", 0.1801, 0.5326, -0.0025], ["Zn", "4c", 0.241, 0.2597, 0.5087], ["B", "4c", 0.0151, 0.6271, 0.4552], ["B", "4c", 0.1158, 0.9801, 0.495], ["O", "2a", 0, 0, 0.6196], ["O", "2b", 0, 0.5, 0.3651], ["O", "4c", 0.0214, 0.6411, 0.751], ["O", "4c", 0.086, 0.298, 0.3315], ["O", "4c", 0.1306, 0.672, 0.3134], ["O", "4c", 0.1346, 0.0233, 0.2399], ["O", "4c", 0.198, 0.9157, 0.6429], ["O", "4c", 0.2, 0.175, 0.8421]], "relaxed_in": "r²SCAN", "starting_structure": "a measured one from the Crystallography Open Database"}, "ground_state": {"method": "r²SCAN", "program": "dft", "energy_above_hull_meV_per_atom": 0, "magnetic_order": "none"}, "notes_on_the_results": {"notes": ["Miller's ratio is the powder's d over the cube of the mean linear susceptibility. The run bounds its own numerical error at 0.02 pm/V in an entry of d.", "The remaining notes are on the crystal's structure and ground state.", "The ground state's band edges weren't searched for again with spin–orbit coupling, so its gap with that may be too wide.", "Without spin–orbit coupling, a wide gap in r²SCAN of an oxide of Bi is typically within about 10% of the measured edge of absorption."]}, "run_times": {"this_property": ["r²SCAN DFPT Raman tensors and χ⁽²⁾ with their ground state (48 atoms, 6 k-points, 48-point k-mesh for the density and further k-points of its own for the field's response): 4.2 min on 16 vCPUs (Intel Xeon)."]}}